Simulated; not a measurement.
{"formula": "MoB", "space_group": "I4_1/amd", "property": "barrier to an atom's migration", "of": {"atom": "B", "mechanism": "vacancy", "path": "the easiest"}, "method": {"name": "r²SCAN in a supercell, on paths from nudged elastic bands in the learned potential PET-MAD", "program": "The DFT code, with UPET 0.3.1 and ASE 3.30 for the paths", "known_error": "For vacancies in eight pure metals in our tests, plain r²SCAN missed measured barriers by 0.12 eV on average."}, "notes": ["The barrier is the least energy, above the lowest form of one isolated vacancy, at which the hops that were found join into an endless path. The energy to make the vacancy, its binding to other defects, and zero-point motion are left out.", "The supercell has 72 atoms and repeats every 9.3 Å, with the crystal's lattice held. The vacancy is neutral, since the crystal is a metal.", "The potential's own values and the size corrections come from structures that the learned potential PET-MAD relaxed and DFT didn't. The potential was trained on r²SCAN.", "Each energy has its own size correction, for the strain between the defect and its periodic copies, which the potential finds in a cell of 288 atoms.", "Fixed settings of the search for hops, unless a run says otherwise: BFGS relaxes the defect's forms to 0.015 eV/Å or for 150 steps, whichever comes first. A band starts with 5 to 9 images between its ends, and has springs of 1 eV/Å² and the improved tangent. FIRE moves it to 0.3 eV/Å or for 25 steps, and then, with its top image climbing and looser limits for the others, to 0.04 eV/Å or for 80 steps. A band that passes a resting place is split there. A top image that hasn't settled is then moved on its own, by BFGS. A hop is given up if its ends relax to other places, if over 0.12 eV/Å is left on its top image, or if an atom jumps over 2.2 Å between images. In a larger cell BFGS relaxes each form and saddle to 0.01 eV/Å or for 110 steps, with a saddle kept from moving along its band. Any band still running 120 minutes into the search is stopped, and so is any relaxation at 180 minutes.", "Fixed settings of DFT's correction of a hop: it takes up to 10 quasi-Newton steps, which start from the potential's force constants and move no atom over 0.2 Å. They end once the next is predicted to change the energy by under 0.02 eV, or 0.06 after the last that is allowed, and that change is added. A saddle whose first forces reach 0.15 eV/Å (rms) is also tested by a step off it, if any step is left."], "caution": "Some of these results are doubtful; see the notes after them.", "structure": {"origin_choice": 2, "cell": {"a": 3.115, "c": 16.963}, "sites": [["Mo", "8e", 0, 0.25, 0.0718], ["B", "8e", 0, 0.25, 0.2196]], "relaxed_in": "r²SCAN", "starting_structure": "a measured one from the Crystallography Open Database"}, "values": {"barrier_eV": 1.02, "path_crosses_the_crystal": "along a, or along a like direction in a separate row", "hops_calculated_in_DFT": [{"between": "two B sites", "length_Å": 1.87, "direction": "in the ac plane", "saddle_above_the_lowest_form_eV": 1.02}], "neighbours_of_the_moving_atom": {"at_the_limiting_saddle": "4 Mo at 2.15 Å and 2 B at 2.35 to 2.40 Å", "nearest_other_atom_there": "Mo at 3.04 Å", "nearest_Mo_there_had_they_not_moved": "2.05 to 2.20 Å", "nearest_Mo_when_it_is_on_its_lattice_site": "7 at 2.31 to 2.51 Å"}, "size_correction_in_the_barrier_eV": -0.01, "by_the_learned_potential_alone": {"barrier_eV": 1.24, "energies_along_the_limiting_hop_without_size_correction_eV": [0.0, 0.2, 0.77, 1.25, 1.19, 0.36, 0.0], "limiting_hop_bows_by_Å": 0.0}}, "ground_state": {"method": "r²SCAN", "program": "dft", "energy_above_hull_meV_per_atom": 0, "magnetic_order": "none"}, "notes_on_the_results": {"notes": ["On the potential's vacancy and saddle, r²SCAN found forces of 0.21 eV/Å (rms). Relaxing them in r²SCAN moved atoms by up to 0.17 Å. That took 1 step for the vacancy and 2 steps for the saddle.", "Joining hops into one network in all three directions takes 4.66 eV, by a calculation that rests partly on structures which only the potential relaxed.", "In the supercell the potential has 1.25 eV for the saddle that limits its own easiest path, and on the same structures, with no atom moved, a second potential, PET-OMat, has 1.02 eV.", "The search follows a limited number of forms and hops, and can miss a lower path. Of 7 candidate hops, 4 were followed to a saddle."]}, "run_times": {"this_property": ["The learned potential PET-MAD, relaxations and nudged elastic bands for a vacancy's hops (71 atoms, at least 4 paths, minima and saddles relaxed again with 287 atoms): 18 min on 16 vCPUs (AMD EPYC).", "The learned potential PET-MAD, finite-difference Hessian to precondition DFT's steps, 2 runs (71 atoms): 72 to 76 s each on 4 vCPUs (AMD EPYC).", "r²SCAN single point, 6 runs (71 atoms, 75 k-points): 55 s to 1.8 min each on 16 vCPUs (AMD EPYC), summing to 7.0 min.", "Together these used 6.8 vCPU-hours."]}}